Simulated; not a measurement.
{"formula": "NiPd2Pt", "space_group": "P4/mmm", "property": "plasma frequency and Fermi velocity", "method": {"name": "r²SCAN", "program": "The DFT code and BoltzTraP2 26.3.1", "known_error": "In our tests on 28 metals, its plasma frequencies missed the measured ones by 13% in the median and were mostly too high, most of all in the magnets Fe and FeSn, at 1.7 and 2.6 times the measured."}, "notes": ["BoltzTraP2 interpolated the bands from 5679 irreducible k-points. The sums over the Fermi surface are at 300 K, without spin–orbit coupling. The plasma frequency is Drude's, unscreened. All electrons are taken to have one mean free path λ, which isn't calculated. Correlations that make electrons heavier are left out.", "These are the figures of the magnetic order that is given, and can change much with that order.", "The remaining notes are on the crystal's structure and ground state.", "r²SCAN can give a metal moments that are too large, or that the real one lacks, and can choose the wrong order."], "caution": "The crystal's structure or ground state is in some doubt; see the notes after the results.", "structure": {"cell": {"a": 3.832, "c": 3.836}, "sites": [["Ni", "1a", 0, 0, 0], ["Pd", "2e", 0, 0.5, 0.5], ["Pt", "1c", 0.5, 0.5, 0]], "relaxed_in": "r²SCAN", "starting_structure": "a calculated one from the Alexandria database"}, "values": {"plasma_frequency_eV": 6.55, "rms_fermi_velocity_1e5_m_per_s": 4.08, "resistivity_times_mean_free_path_1e-16_ohm_m2": 5.95, "lowest_plasma_frequency_eV": 6.39, "highest_plasma_frequency_eV": 6.87, "resistivity_times_mean_free_path_along_best_axis_1e-16_ohm_m2": 5.46, "resistivity_times_mean_free_path_along_worst_axis_1e-16_ohm_m2": 6.22, "spin_polarisation_of_current_percent": 11}, "ground_state": {"method": "r²SCAN", "program": "dft", "energy_above_hull_meV_per_atom": 55, "magnetic_order": "ferromagnetic"}, "notes_on_the_results": {"notes": ["The plasma frequency is 6.39 eV in the ab plane and 6.87 along c, with a root mean square of 6.55.", "The resistivity times λ is 6.22 × 10⁻¹⁶ Ω m² in the ab plane and 5.46 along c, with a harmonic mean of 5.95.", "The mean plasma frequency is 4.89 eV for the majority spin and 4.36 eV for the minority spin, which add in squares. In these sums the two spins have 0.27 and 1.12 states per eV and atom, with root-mean-square velocities of 6.85 and 3.03 × 10⁵ m/s. With one relaxation time, the current's spin polarisation is 11%, in favour of the majority spin.", "The remaining notes are on the crystal's structure and ground state.", "The crystal lies 55 meV per atom above another structure of this formula, one built by analogy with a form of CoPd₂Pt, in space group P4mm."]}, "run_times": {"this_property": ["r²SCAN single point with band energies (4 atoms, 3,456 k-points, bands at 135 k-points, spin-polarised): 31 s on 4 vCPUs (AMD EPYC).", "r²SCAN single point with band energies, 16 runs (4 atoms, 3,456 k-points, spin-polarised): from 8 s (bands at 811 k-points) to 26 s (bands at 812 k-points) on 16 vCPUs, summing to 3.8 min.", "BoltzTraP2, band interpolation and Boltzmann transport, 4 runs (4 atoms): from 26 s (16 bands, 322 irreducible k-points) to 56 s (16 bands, 2,119 irreducible k-points) on 4 vCPUs (AMD EPYC), summing to 2.3 min.", "BoltzTraP2, band interpolation and Boltzmann transport (4 atoms, 16 bands, 5,679 irreducible k-points): 2.8 min on 32 vCPUs (AMD EPYC).", "Together these used 2.7 vCPU-hours."]}}